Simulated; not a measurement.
{"formula": "Mo3Mn8Ru", "space_group": "P3m1", "property": "Bader charges", "method": {"name": "r²SCAN, with Bader's analysis of the density", "program": "our DFT code", "known_error": "In our tests on over 100 crystals, our DFT code's and VASP's mean charges of an element differed by 0.01 e in the median, and by about 0.3 e at most, in perchlorates, where our DFT code's match a calculation with all the electrons."}, "notes": ["Sites are numbered by element in the order of the structure's list, and are given only where an element's atoms differ by 0.05 e or more.", "A range is over the atoms of one site, which the magnetic order or its distortion makes unlike.", "A Bader charge is not an oxidation state: in a salt it's usually smaller, and in an alloy it also counts how the atoms share the space.", "Our own script averages the atoms' charges, and gives any maximum of the density on a bond between two like atoms of a non-metal or metalloid to those atoms.", "Electrons between the atoms, as in an electride, count as an atom's unless the density has a maximum there.", "The remaining notes are on the crystal's structure and ground state.", "A non-collinear magnetic order, of which none was calculated, may be lower.", "r²SCAN can give a metal moments that are too large, or that the real one lacks, and can choose the wrong order."], "caution": "The crystal's structure or ground state is in some doubt; see the notes after the results.", "structure": {"cell": {"a": 4.842, "c": 7.804}, "sites": [["Mo", "1a", 0, 0, 0], ["Mo", "1a", 0, 0, 0.3532], ["Mo", "1b", "1/3", "2/3", 0.4971], ["Mn", "1c", "2/3", "1/3", 0.4266], ["Mn", "1c", "2/3", "1/3", 0.926], ["Mn", "3d", 0.4934, 0.5066, 0.1755], ["Mn", "3d", 0.8402, 0.1598, 0.678], ["Ru", "1b", "1/3", "2/3", 0.8561]], "relaxed_in": "r²SCAN", "starting_structure": "a calculated one from the Alexandria database"}, "values": {"mean_charges_e": {"Mo": 0.22, "Mn": 0.01, "Ru": -0.7}, "charges_of_unlike_sites_e": {"Mo1": 0.25, "Mo2": 0.18, "Mo3": 0.22, "Mn1": -0.11, "Mn2": 0.03, "Mn3": {"from": -0.03, "to": 0.04}, "Mn4": {"from": 0.02, "to": 0.09}}, "mean_basin_volumes_Å3": {"Mo": 16.0, "Mn": 11.6, "Ru": 17.8}}, "ground_state": {"method": "r²SCAN", "program": "our DFT code", "energy_above_hull_meV_per_atom": 143, "magnetic_order": "antiferromagnetic"}, "notes_on_the_results": {"notes": ["The remaining notes are on the crystal's structure and ground state.", "In its magnetic order, a distortion strains the crystal by up to 0.3% and shifts atoms by up to 0.06 Å, which is averaged out in the structure that is given."]}, "run_times": {"this_property": ["Our DFT code, r²SCAN single point with Bader charges (24 atoms, 294 k-points, spin-polarised): 3.2 min on 16 vCPUs (AMD EPYC)."]}}